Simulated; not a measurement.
{"formula": "Pt2SnO6", "space_group": "C2/m", "property": "refractive index and optical absorption", "method": {"name": "r²SCAN+rVV10 by independent particles, moved to HSE06's gap, without excitons, local fields, phonons or spin–orbit coupling", "program": "dft", "known_error": "In our tests on 54 crystals with direct gaps over 1.2 eV, it missed the refractive index measured below the gap by 3% on average, while Abbe numbers were about a quarter too high, and absorption near the edge was often only half the measured."}, "notes": ["Local fields would lower the index and the absorption most for light polarised perpendicular to its layers. In our tests on four layered semiconductors, that index less the one within the layers was 0.2 to 0.6 too high, so a large birefringence may be half the real one, and a small one many times too small or of the wrong sign. If p, d or f levels of Pt form a band edge, spin–orbit coupling mixes them, which can brighten a weak or forbidden transition, though not one that parity forbids, and can shrink the spread between polarisations.", "If this gap lies between the filled and the empty d levels of Pt, excitations within that shell can absorb light far below it.", "The onsets share the error of HSE06's gap. We have no test on such crystals, and in our tests on nine compounds of Pd, Pt or Ir without moments, none an oxide, fluoride or chloride, HSE06 missed the measured gap by 0.3 eV on average, either way.", "The remaining notes are on the crystal's structure and ground state.", "In our tests on compounds of Rh, Ir, Pd, Pt or Au with oxygen or a halogen, the gap in r²SCAN+rVV10 was typically 30 to 50% narrower than HSE06's, which may itself be too wide."], "structure": {"cell": {"a": 12.331, "b": 3.149, "c": 5.572, "beta": 92}, "sites": [["Pt", "4i", 0.3331, 0, 0.6625], ["Sn", "2a", 0, 0, 0], ["O", "4i", 0.1658, 0, 0.1089], ["O", "4i", 0.1727, 0, 0.57], ["O", "4i", 0.4928, 0, 0.7556]], "relaxed_in": "r²SCAN+rVV10", "starting_structure": "a calculated one from the Alexandria database"}, "values": {"refractive_index_at_long_wavelengths": 2.39, "electronic_permittivity": 5.7, "refractive_index_at_589_nm": 2.49, "refractive_index_at_589_nm_by_polarisation": {"at 41° from c": 2.12, "at 43° from a": 2.63, "along b": 2.67}, "birefringence_at_long_wavelengths": 0.496, "birefringence_at_589_nm": 0.555, "abbe_number": 19, "onset_of_direct_absorption_at_1_per_μm_eV": 3.76, "onset_above_band_gap_eV": 0.5, "onset_of_direct_absorption_at_10_per_μm_eV": 4.06, "direct_absorption_at_589_nm_per_μm": 0, "efficiency_of_an_ideal_solar_cell_0.5_μm_thick_by_direct_absorption_percent": 0.7}, "ground_state": {"method": "r²SCAN+rVV10", "program": "dft", "energy_above_hull_meV_per_atom": 116, "magnetic_order": "none"}, "notes_on_the_results": {"notes": ["Every transition is moved up by 1.36 eV, which makes the least direct gap 3.51 eV, as in HSE06. The band gap in HSE06 is 3.26 eV, and without phonons nothing is absorbed between the two.", "The transition across r²SCAN+rVV10's least direct gap, at Γ, is weak: its Kane energy 2|p|²/m is 0.05 eV, as a mean over polarisations. The first transition at that point whose mean Kane energy is 1 eV or more lies 1.40 eV higher.", "Some polarisation reaches 1 per μm at 3.51 eV, and at 3.90 eV all of them do, a spread of 0.39 eV. The first polarisation lies at 13° from a and the last at 17° from c, 59° apart.", "Up to 11 eV, the mean ε₂, smoothed, has peaks of 5.9 at 5.1 eV, 9.3 at 5.9 eV and 8.6 at 7.4 eV."]}, "run_times": {"this_property": ["HSE06 single point with band energies (9 atoms, 80 k-points, bands at 4 k-points): 14 s on 16 vCPUs (AMD EPYC).", "r²SCAN+rVV10 single point with independent-particle optics, 2 runs (9 atoms, 162 k-points): 18 s (1 k-point for the optics, 23 empty bands) and 3.7 min (36 empty bands) on 4 vCPUs (AMD EPYC).", "Together these used 20 vCPU-minutes."]}}